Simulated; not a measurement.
{"formula": "Sc6Ni5", "space_group": "Immm", "property": "surface energy and work function", "of": {"face": "(0 1 1)", "termination": "Sc, with Ni at 0.55 Å and Sc at 0.95 Å beneath it as cut"}, "method": {"name": "r²SCAN on a slab", "program": "dft", "known_error": "In our r²SCAN tests, work functions were 0.2 eV too low on average and up to 0.7 (37 faces of 16 crystals), and five elements' mean surface energies within 21% of measurement; compounds' are untested."}, "notes": ["The slab has no spin, so any moment that Ni would take up at the face is left out.", "The surface stress is rough: in our test on one face of a metal, it went from 0.8 to 1.9 N/m with the mesh and the thickness.", "The cut breaks 24.8 Sc–Ni (2.70 to 2.83 Å), 15.5 Sc–Sc (3.12 to 3.16 Å) and 6.2 Ni–Ni (3.17 Å) bonds per nm², for the two new faces together.", "The slab is bare and stoichiometric. A learned potential (PET-OMat) chose its cut and starting positions, from which r²SCAN relaxed it. A reconstruction may have been missed, and no other thickness was tried."], "structure": {"cell": {"a": 4.388, "b": 6.329, "c": 13.263}, "sites": [["Sc", "4g", 0, 0.2523, 0], ["Sc", "8l", 0, 0.2463, 0.3356], ["Ni", "2b", 0, 0.5, 0.5], ["Ni", "4i", 0, 0, 0.1655], ["Ni", "4j", 0.5, 0, 0.3221]], "relaxed_in": "r²SCAN", "starting_structure": "a calculated one from the Alexandria database", "slab": {"atoms": 22, "thickness_A": 11.4, "surface_cell": {"a": 4.39, "b": 7.67, "gamma": 73.4}}}, "values": {"surface_energy_J_per_m2": 1.47, "work_function_eV": 3.08, "tensile_surface_stress_averaged_over_directions_N_per_m": -0.1, "outer_atoms_move_out_from_slab_middle_A": {"Sc": -0.13}}, "ground_state": {"method": "r²SCAN", "program": "dft", "energy_above_hull_meV_per_atom": 31, "magnetic_order": "none"}, "run_times": {"this_property": ["The learned potential PET-OMat, first guess at the structure, which DFT may not use (11 atoms): 8 s on 4 vCPUs (Intel Xeon).", "The learned potential PET-OMat, screening and relaxations of candidate slabs, 3 runs (at most 112 atoms): from 40 s (1 face) to 4.6 min (15 faces) on 16 vCPUs, summing to 6.2 min.", "r²SCAN relaxation in a fixed cell, 3 runs (cell with vacuum): from 30 s (22 atoms, 54 k-points, 4 steps) to 41 s (44 atoms, 27 k-points, 5 steps) on 16 vCPUs (AMD EPYC), summing to 1.8 min.", "r²SCAN single point, 4 runs: from 71 s (11 atoms, 1,350 k-points) to 3.6 min (22 atoms, 650 k-points) on 4 vCPUs, summing to 10 min.", "r²SCAN single point, 3 runs: from 47 s (22 atoms, 104 k-points, cell with vacuum) to 1.8 min (11 atoms, 1,170 k-points) on 16 vCPUs, summing to 3.4 min.", "r²SCAN relaxation in a fixed cell (55 atoms, 18 k-points, cell with vacuum, 5 steps): 2.0 min on 16 vCPUs (Intel Xeon).", "r²SCAN single point (55 atoms, 45 k-points, cell with vacuum): 64 s on 16 vCPUs (Intel Xeon).", "Together these used 4.6 vCPU-hours.", "These runs were for 4 cuts of its faces together."]}}